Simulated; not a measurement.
{"formula": "Mn5Ga3Ge2", "space_group": "Cmcm", "property": "Bader charges", "method": {"name": "r²SCAN, with Bader's analysis of the density", "program": "our DFT code", "known_error": "In our tests on over 100 crystals, our DFT code's and VASP's mean charges of an element differed by 0.01 e in the median, and by about 0.3 e at most, in perchlorates, where our DFT code's match a calculation with all the electrons."}, "notes": ["Sites are numbered by element in the order of the structure's list, and are given only where an element's atoms differ by 0.05 e or more.", "A Bader charge is not an oxidation state: in a salt it's usually smaller, and in an alloy it also counts how the atoms share the space.", "Our own script averages the atoms' charges, and gives any maximum of the density on a bond between two like atoms of a non-metal or metalloid to those atoms.", "Electrons between the atoms, as in an electride, count as an atom's unless the density has a maximum there.", "The remaining notes are on the crystal's structure and ground state.", "r²SCAN can give a metal moments that are too large, or that the real one lacks, and can choose the wrong order.", "r²SCAN's large moments on Mn made several metals' volumes over 5% too large in our tests."], "caution": "The crystal's structure or ground state is in some doubt; see the notes after the results.", "values": {"mean_charges_e": {"Mn": 0.35, "Ga": -0.16, "Ge": -0.63}, "charges_of_unlike_sites_e": {"Mn1": 0.49, "Mn2": 0.31, "Mn3": 0.32, "Ge1": -0.59, "Ge2": -0.67}, "mean_basin_volumes_Å3": {"Mn": 12.5, "Ga": 17.3, "Ge": 19.2}}, "structure": {"cell": {"a": 4.117, "b": 12.739, "c": 11.651}, "sites": [["Mn", "4c", 0, 0.3408, 0.25], ["Mn", "8f", 0, 0.1576, 0.1346], ["Mn", "8f", 0, 0.4805, 0.6287], ["Ga", "4a", 0, 0, 0], ["Ga", "8f", 0, 0.3274, 0.0193], ["Ge", "4c", 0, 0.7086, 0.25], ["Ge", "4c", 0, 0.9658, 0.25]], "relaxed_in": "r²SCAN", "starting_structure": "a calculated one from the Open Quantum Materials Database"}, "ground_state": {"method": "r²SCAN", "program": "our DFT code", "energy_above_hull_meV_per_atom": 86, "magnetic_order": "antiferromagnetic", "kind_of_order_is_decided_in_this_method": false}, "notes_on_the_results": {"notes": ["The remaining notes are on the crystal's structure and ground state.", "The magnetic order is undecided, since the lowest states are too close to rank with confidence."]}, "run_times": {"this_property": ["Our DFT code, r²SCAN single point with Bader charges (40 atoms, 144 k-points, spin-polarised): 3.4 min on 16 vCPUs (AMD EPYC)."]}}